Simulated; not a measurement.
{"formula": "YZr2Rh", "space_group": "Immm", "property": "optical response and colour of a metal", "method": {"name": "r²SCAN", "program": "dft", "known_error": "In our tests on 21 metals, its reflectance near 633 nm missed the measured one by 4 percentage points in the median, but by 19 to 28 in copper, TiN and AuAl₂, and in an earlier test by 38 in VN."}, "notes": ["The spectrum is that of independent particles, without local fields or spin–orbit coupling. The free electrons' damping isn't calculated, but taken as 0.1 eV. The transitions between bands are smeared by 0.1 eV, and their lifetimes, which would smooth peaks and dips, are left out.", "A reflectance is a flat surface's at normal incidence, and the colour is that of its mirror reflection in daylight. They and ε are means over polarisations. The film is free-standing and has that mean ε, and the sunlight is AM1.5G. The sphere is far smaller than the wavelength, and a value for a range is a mean over photon energy.", "The lowest plasmon is taken as the first energy at which ε₁ rises through zero with an ε₂ under 2, or under 5 if that zero is sharp. The strongest peak of energy loss can lie far higher. Over 8 eV ε₁ often grazes zero, so the plasmon can be many eV wide, and another zero could have counted. Its energy hasn't been tested against measurement."], "structure": {"cell": {"a": 3.405, "b": 5.041, "c": 10.32}, "sites": [["Y", "2a", 0, 0, 0], ["Zr", "4j", 0.5, 0, 0.2888], ["Rh", "2c", 0.5, 0.5, 0]], "relaxed_in": "r²SCAN", "starting_structure": "a calculated one from the Alexandria database"}, "values": {"unscreened_plasma_energy_of_free_electrons_eV": 4.26, "least_unscreened_plasma_energy_over_polarisations_eV": 3.66, "polarisation_of_plasmon_and_onset": "along a", "lowest_plasmon_eV": 13.55, "interband_onset_eV": null, "reflectance_percent": {"450 nm": 53, "550 nm": 57, "633 nm": 59, "650 nm": 59}, "permittivity_at_633_nm": {"ε1": -3.9, "ε2": 21}, "interband_ε2": {"0.5 eV": 49, "0.75 eV": 47, "1 eV": 37, "1.25 eV": 28, "1.5 eV": 28, "2 eV": 21, "3 eV": 11, "5 eV": 9.2}, "plasmonic_quality_−ε1/ε2_at_633_nm": 0.18, "colour_CIELAB": {"L*": 80, "a*": 1, "b*": 4, "C*": 4}, "sunlight_absorbed_by_an_opaque_piece_percent": 40, "daylight_through_a_10_nm_film_percent": 24, "width_of_hyperbolic_range_eV": 0.0, "absorption_of_a_small_sphere_in_water_um2_per_um3": {"400 to 700 nm": 16, "700 to 1350 nm": 4.8}, "mean_interband_ε2_from_800_to_2500_nm": 37}, "ground_state": {"method": "r²SCAN", "program": "dft", "energy_above_hull_meV_per_atom": 106, "magnetic_order": "none"}, "notes_on_the_results": {"notes": ["The free electrons' plasma energy is 4.26 eV (5.1 along a, 3.9 along b and 3.7 along c). The plasmon is given for light polarised along a, where the crystal conducts best. That polarisation's ε₁ first rises through zero at 1.85 eV, but with an ε₂ of 18 that is too damped to count as a plasmon. The lowest zero that is sharp, or has little loss, is the plasmon at 13.55 eV.", "For light polarised along a, the ε₂ of the transitions between bands is already over 1 at 0.3 eV, the lowest energy that is looked at, so no onset is given. A clear window, in which it stays under 1 just above the plasmon, is looked for only where the plasmon lies under 5 eV.", "At 633 nm, by axis, ε is 1.7 + 19i along a, −14 + 21i along b and 0.63 + 24i along c. Depending on the polarisation, it reflects 51% along a, 69% along b and 56% along c, a contrast of 18 points.", "The absorption of a small sphere of it in water has no strong, clear peak between 0.5 and 5 eV, but rises to 58 μm² per μm³ by 5 eV. The sphere's plasmon needs ε₁ near −3.5 and a small ε₂.", "From 2.90 eV to 4.17 eV, ε₁ is negative for one polarisation and positive for another, and that is the widest of several such stretches. But to count as hyperbolic it has to be larger in size than ε₂ in both, and no such range is 0.05 eV wide. Within that stretch it comes nearest at 3.08 eV, where ε is −3.1 + 11i along a, −2.7 + 11i along b and 2.5 + 13i along c."]}, "run_times": {"this_property": ["r²SCAN single point with independent-particle optics (4 atoms, 648 k-points, 324-point k-mesh for the optics, 73 bands, k·p interpolation between the k-points): 40 s on 4 vCPUs (AMD EPYC)."]}}